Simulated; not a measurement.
{"formula": "Li3NiCoMnO6", "space_group": "C2", "property": "relaxed structure and ground state", "method": {"name": "r²SCAN+U (U = 2.4 eV on Ni, 2.3 eV on Co and 1.7 eV on Mn)", "program": "dft", "in_general": "The crystal is relaxed with density functional theory in a plane-wave PAW code, using r²SCAN+U, with spin. That is r²SCAN, a meta-GGA functional, with Dudarev's U of 1.4 eV on Ti, 1 eV on V, 1 eV on Cr, 1.7 eV on Mn, 2.5 eV on Fe, 2.3 eV on Co, 2.4 eV on Ni, 2.7 eV on Mo and 3 eV on W. DFT starts from a learned potential's guess (PET-MAD or PET-OMat) where that lies near the starting structure, and from the starting structure too where the guess goes far. A few collinear magnetic orders are tried wherever a moment survives, and the relaxation keeps the starting symmetry unless such an order, or an order of the orbitals, lowers it. All this is at 0 K, for perfectly ordered crystals, without zero-point energy, spin–orbit coupling or long-range dispersion forces. Each U acts on the metal's d orbitals, made orthogonal to its neighbours' orbitals. Shinagawa et al. fitted the values to oxides' enthalpies and cathodes' voltages (2026, arXiv:2611.35542), and we refitted V's and Fe's to measured enthalpies, since theirs act on other orbitals and are too strong on these. With a U the d electrons can settle in several states, so the DFT code searches for the lowest within the cell. Where its orbitals have less symmetry than the crystal, the atoms are free to follow. Bonding puts some charge into orbitals that are formally empty, most often under 0.4 of an electron for each orbital and spin, but up to about 0.75 in those that point at the anions around trivalent or tetravalent Mn or Ni. So a d shell's printed occupations add up to more than its ion's count, by about 0.3 for a divalent ion in an oxide, 1 for a trivalent one, 2 for a tetravalent one, and 2 to 4.5 where it is formally empty.", "caveats": ["The reference energies of O₂, F₂, Cl₂ and each metal with a U, and most values of U, were fitted to measured formation enthalpies, which may have included this crystal's.", "The real crystal has Ni, Co and Mn mixed on one site. This is an ordered model of it."]}, "values": {"volume_Å3_per_atom": 8.38, "density_g_per_cm3": 4.78, "formation_energy_eV_per_atom": -1.859, "band_gap_eV": 2.15, "least_direct_gap_eV": 2.27, "magnetic_order": "antiferromagnetic", "net_spin_moment_μB_per_formula_unit": 0.0, "largest_atomic_spin_moment_μB": 2.66}, "structure": {"cell": {"a": 4.962, "b": 8.574, "c": 5.014, "beta": 109.4}, "sites": [["Li", "2a", 0, 0, 0], ["Li", "2a", 0, 0.3328, 0], ["Li", "2a", 0, 0.6704, 0], ["Ni", "2b", 0, 0.167, 0.5], ["Co", "2b", 0, 0.8336, 0.5], ["Mn", "2b", 0, 0.5, 0.5], ["O", "4c", 0.2223, 0.6654, 0.7264], ["O", "4c", 0.247, 0.4911, 0.2774], ["O", "4c", 0.2498, 0.3442, 0.7246]], "relaxed_in": "r²SCAN+U (U = 2.4 eV on Ni, 2.3 eV on Co and 1.7 eV on Mn)", "starting_structure": "a calculated one from the Materials Project", "before_relaxation": {"space_group": "C2", "cell": {"a": 5.041, "b": 8.854, "c": 5.12, "beta": 108.85}, "sites": [["Li", "2a", 0, 0, 0], ["Li", "2a", 0, 0.3322, 0], ["Li", "2a", 0, 0.6652, 0], ["Ni", "2b", 0, 0.1656, 0.5], ["Co", "2b", 0, 0.8304, 0.5], ["Mn", "2b", 0, 0.4996, 0.5], ["O", "4c", 0.2273, 0.658, 0.7309], ["O", "4c", 0.2406, 0.496, 0.2742], ["O", "4c", 0.2451, 0.3435, 0.7255]]}}, "notes_on_the_results": {"notes": ["Relaxed Li₃NiCoMnO₆: space group C2, 12 atoms in the primitive cell, 8.38 Å³ per atom, 4.78 g/cm³", "Neighbours: Li1, Li2 and Li3 have 6 O at 2.02 to 2.16 Å [LiO₆ octahedron, angles 82 to 97°]. Ni has 6 O (2 at 2.04, 2 at 2.05 and 2 at 2.06 Å) [NiO₆ octahedron, angles 84 to 96°]. Co has 6 O (2 at 1.93 and 4 at 1.94 Å) [CoO₆ octahedron, angles 83 to 93°]. Mn has 6 O (4 at 1.91 and 2 at 1.92 Å) [MnO₆ octahedron, angles 84 to 93°]. O1, O2 and O3 have 1 Mn at 1.91 to 1.92 Å, 1 Co at 1.93 to 1.94 Å, 3 Li at 2.02 to 2.16 Å and 1 Ni at 2.04 to 2.06 Å. The shortest Li–Li distance is 2.83 Å, Ni–Mn 2.86 Å, Ni–Co 2.86 Å, Co–Mn 2.86 Å, Li–Co 2.87 Å, Li–Ni 2.88 Å and Li–Mn 2.88 Å.", "Formation energy: −1.859 eV per atom, from bcc Li (space group Im-3m), Ni's fitted energy, Co's fitted energy, Mn's fitted energy and O₂'s fitted energy.", "Magnetism: antiferromagnetic, with no net moment. Spins are opposed in 2/3 of the Mn–Ni pairs at 2.86 Å. The spins form alternating (100) layers, 2.3 Å apart. The moments within atomic spheres, whose radii are about 0.4 of each atom's shortest bond and so grow with it, are Ni ±1.67, Mn ±2.66, O1 ±0.06, O2 ±0.06, O3 ±0.04 μB.", "This is the lowest state found from 18 collinear starts. On the structure relaxed from parallel spins, rougher runs with fewer k-points give the states these energies in meV per Ni or Mn atom, by the share of pairs that are opposed: this order (2/3 of Mn–Ni at 2.86 Å, all at 5.01 Å and none of Ni–Ni at 5.02 Å), −7.0; 2/3 of Mn–Ni at 2.86 Å, half at 5.01 Å and all of Ni–Ni at 5.02 Å, −6.8; 2/3 of Mn–Ni at 2.86 Å, half at 5.01 Å and none of Ni–Ni at 5.02 Å, −6.8; all of Mn–Ni at 2.86 Å, none at 5.01 Å and all of Ni–Ni at 5.02 Å, −6.5; Mn opposed to Ni (all of Mn–Ni at 2.86 Å, all at 5.01 Å and none of Ni–Ni at 5.02 Å), −6.0; parallel, 0. With each relaxed and with the full k-points, this state lies 7.5 meV per Ni or Mn atom below parallel spins. The list leaves out further states, from −6.6 up.", "Occupations of the d shells' natural orbitals, out of 1 for each spin, with U = 2.3 eV on Co and 1.7 eV on Mn and 2.4 eV on Ni: Ni, majority 1.00 × 4, 0.99 and minority 0.99 × 3, 0.17, 0.16; Co, majority 1.00 × 2, 0.99, 0.33 × 2 and minority 1.00 × 2, 0.99, 0.33, 0.32; Mn, majority 1.00 × 3, 0.50, 0.49 and minority 0.32 × 2, 0.12 × 3.", "A run that starts from free atoms' orbitals, with high parallel spins, ends instead in another insulating state. Before any relaxation, that lies 78 meV per atom above the lowest state that a search of the orbitals finds.", "Band gap (r²SCAN+U): 2.15 eV, indirect. The least direct gap is 2.27 eV. That is in the zone of the magnetic cell, which is twice as large as the crystal's primitive cell and folds its bands."]}, "run_times": {"this_calculation": ["r²SCAN+U single point, 18 runs: from 11 s (12 atoms, 63 k-points, light settings) to 38 s (24 atoms, 32 k-points, spin-polarised, light settings) on 4 vCPUs, summing to 5.9 min.", "r²SCAN+U single point, 8 runs (spin-polarised): from 15 s (24 atoms, 96 k-points, light settings) to 66 s (12 atoms, 448 k-points) on 16 vCPUs, summing to 4.6 min.", "r²SCAN+U search for the lowest filling of the orbitals, 2 runs (12 atoms, 3×3×3 k-mesh, spin-polarised, light settings): 2.7 to 3.6 min each on 4 vCPUs (AMD EPYC).", "r²SCAN+U relaxation, 3 runs (spin-polarised): from 14 s to 49 s (both of those: 12 atoms, 100 k-points, 5 steps) on 16 vCPUs, summing to 1.9 min.", "r²SCAN+U single point with band energies, 3 runs (24 atoms, 224 k-points, spin-polarised): from 21 s (bands at 10 k-points) to 37 s (bands at 57 k-points) on 16 vCPUs (AMD EPYC), summing to 94 s.", "Together these used 2.9 vCPU-hours."]}}